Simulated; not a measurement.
{"property": "how strain changes a hop's barrier", "host": "bcc Ta", "formula": "Ta", "defect": "an interstitial He", "symbol": "He_i", "method": "Plane-wave PAW DFT, in a supercell of 128 sites with 4×4×4 k-points, Methfessel–Paxton smearing of 0.2 eV and the defect's own symmetry, at 0 K and without vibrations, dispersion or spin–orbit coupling. The starts are the lowest form and the highest saddle of the lowest path for long-range travel that a search with elastic bands had found in r²SCAN, without strain and with an older build. PBEsol relaxed the atoms to 0.005 eV/Å without strain, and to 0.01 at each strain of the series. The saddle, to twice those forces, came from a minimum-mode search on 2×2×2 k-points that tested its curvature and order once but not its ends, and was mostly followed by relaxations across that mode and our own Newton steps along it. r²SCAN and RPBE each moved the atoms again, without strain. Each method has its own lattice and elastic constants, and its cutoff's middle is 390 eV in PBEsol, 450 eV in r²SCAN and 390 eV in RPBE. Each relaxed cell was searched for lower electronic states of that symmetry. A strained one starts from the unstrained structure and magnetic order, so another form may come lower under strain. Dipoles come from the stress less the perfect supercell's, averaged over the defect's own symmetry.", "known_error": "This kind missed its check against measurements. The main methods missed five measured migration volumes, all small and four of them in metals, by 93% of their mean size on average, and one in its sign. PBEsol came within 15% on average of ten activation volumes of diffusion in Cu, Ag, Au and Al, but those are mostly the vacancy's formation. Five interstitials' anisotropies at rest in bcc metals came within 4% on average, though four were measured only as one range. No compound or saddle's anisotropy was checked. The k-mesh suits the barrier and the migration volume, in which its error mostly cancels, but is coarse for each state's own relaxation volume and dipole. ", "definitions": "Strain and stress are positive in tension. The conventional cell's a lies along x and its b in the plane of x and y, and tensors are listed as xx, yy, zz, yz, xz and xy. The elastic dipole is minus the formation energy's slope in the strain, with the atoms' chemical potentials fixed. The relaxation volume is that energy's slope in the pressure, where 1 Å³ is 6.24 meV/GPa. It's the crystal's change of volume at a fixed number of sites. An atom's listed neighbours are only its nearest, and may leave out bonds that are over about a tenth longer. The barrier is the saddle's energy over the lowest form's, which needn't lie beside it, and leaves out the defect's formation. The migration dipole is the saddle's less the mean over the lowest form's orientations, and a positive migration volume means that pressure raises the barrier. Under biaxial strain the crystal is a film on the named plane with a free face, and under uniaxial stress a bar along the named direction with free sides, both by linear elasticity. Planes or directions that are alike in PBEsol are listed apart where another method tells them apart. They may be alike only by chance. Otherwise that method's state has less symmetry, or a slight distortion was averaged away in PBEsol, and then which of them is singled out is arbitrary. Slopes are for the printed orientation under each equivalent plane or direction. The series takes at each sign the one that lowers the energy most, as if the defect could turn, and does so for the form and the saddle separately, so it gives the easiest copy of this hop, which needn't be enough for long-range travel. The barrier's slopes hold only while a strain splits the lowest form's orientations by less than kT.", "notes": [], "host_crystal": {"space_group": "Im-3m", "a_b_c_Å": {"PBEsol": [3.281, 3.281, 3.281], "r²SCAN": [3.304, 3.304, 3.304], "RPBE": [3.339, 3.339, 3.339]}, "volume_per_atom_Å3": {"PBEsol": 17.65, "r²SCAN": 18.04, "RPBE": 18.61}, "bulk_modulus_GPa": {"PBEsol": 206, "r²SCAN": 201, "RPBE": 186}, "elastic_constants_in_PBEsol_GPa": {"C11": 286, "C12": 166, "C44": 77}}, "lowest_form": {"structure_in_PBEsol": {"point_group_within_0.04_Å": "-42m", "in_words": "One He lies between the sites, with 4 Ta at 2.00 Å.", "nearest_atoms_Å": ["He 0.00 0.00 0.00", "Ta 1.78 0.00 0.91", "Ta -1.78 0.00 0.91", "Ta 0.00 1.78 -0.91", "Ta 0.00 -1.78 -0.91"]}, "Bader_charges_and_volumes_in_PBEsol": "He -0.25 e and 3.8 Å³", "elastic_dipole_eV": {"PBEsol": [6.7, 6.7, 8.0, 0.0, 0.0, 0.0], "r²SCAN": [6.7, 6.7, 8.4, 0.0, 0.0, 0.0], "RPBE": [7.0, 7.0, 8.6, 0.0, 0.0, 0.0]}, "relaxation_volume_Å3": {"PBEsol": 5.5, "r²SCAN": 5.8, "RPBE": 6.5}}, "saddle": {"structure_in_PBEsol": {"point_group_within_0.04_Å": "mm2", "in_words": "One He lies between the sites, with 3 Ta at 1.89 to 1.94 Å.", "nearest_atoms_Å": ["He 0.00 0.00 0.00", "Ta 1.34 0.00 1.34", "Ta -0.51 -1.80 -0.51", "Ta -0.51 1.80 -0.51"]}, "Bader_charges_and_volumes_in_PBEsol": "He -0.25 e and 3.9 Å³", "elastic_dipole_eV": {"PBEsol": [7.6, 7.6, 7.6, 0.0, 0.7, 0.0], "r²SCAN": [7.8, 7.5, 7.8, 0.0, 0.6, 0.0], "RPBE": [8.0, 7.7, 8.0, 0.0, 0.6, 0.0]}, "relaxation_volume_Å3": {"PBEsol": 5.9, "r²SCAN": 6.2, "RPBE": 6.8}}, "hop": {"largest_moves_between_its_ends": "He by (0.8, 0.0, -0.8) Å", "barrier_eV": {"PBEsol": 0.1, "r²SCAN": 0.1, "RPBE": 0.08}, "migration_dipole_eV": {"PBEsol": [0.5, 0.5, 0.5, 0.0, 0.7, 0.0], "r²SCAN": [0.6, 0.2, 0.6, 0.0, 0.6, 0.0], "RPBE": [0.5, 0.2, 0.5, 0.0, 0.6, 0.0]}, "migration_volume_Å3": {"PBEsol": 0.4, "r²SCAN": 0.4, "RPBE": 0.3}, "slopes_of_the_barrier": {"meV_per_%_of_biaxial_strain": {"(1 1 0), (1 -1 0), (0 1 -1), (0 1 1)": {"PBEsol": -5, "r²SCAN": -6, "RPBE": -5}, "(1 0 -1)": {"PBEsol": -18, "r²SCAN": -13, "RPBE": -14}, "(1 0 1)": {"PBEsol": 9, "r²SCAN": 10, "RPBE": 10}}, "meV_per_%_of_strain_under_uniaxial_stress": {"[1 0 0], [0 0 1]": {"PBEsol": -1, "r²SCAN": -3, "RPBE": -2}, "[0 1 0]": {"PBEsol": -1, "r²SCAN": 2, "RPBE": 2}}}, "classical_rates_with_an_assumed_prefactor_of_1e13_per_s": {"at_400_°C": "A method's barrier is under 3 kT, so such a rate doesn't apply."}}, "agreement_of_the_methods": "Each of the defect's volumes and slopes has 3 methods. Of the 4 that aren't close to zero, they agree on every sign, and their range is a median 14% of the largest size. With PBEsol on 6×6×6 k-points, the migration volume is 0.4 Å³ against 0.4, which differs by 0% of the host's volume per atom. Its dipole's components change by up to 0.0 eV and its principal values by 0.0, of at most 1.2. The barrier there is 0.10 eV again.", "series_in_PBEsol": {"hydrostatic_pressure": {"volume_change_%": [-1.5, 0.0, 1.5], "pressure_GPa": [3.18, 0.0, -3.0], "lowest_form": {"mean_distance_from_He_to_its_4_nearest_Ta_Å": [1.983, 1.997, 2.013]}, "saddle": {"mean_distance_from_He_to_its_3_nearest_Ta_Å": [1.91, 1.923, 1.937]}, "barrier_eV": [0.103, 0.096, 0.088]}, "biaxial_strain_on_(1 1 0)_unless_another_is_named": {"strain_%": [-2.0, -1.0, 0.0, 1.0, 2.0], "stress_GPa": [-6.45, -3.11, 0.0, 2.81, 5.25], "volume_change_per_unit_strain": 0.96, "lowest_form": {"plane": ["(1 0 -1)", "(1 0 -1)", null, "(1 1 0)", "(1 1 0)"], "mean_distance_from_He_to_its_4_nearest_Ta_Å": [1.98, 1.989, 1.997, 2.007, 2.017]}, "saddle": {"plane": ["(1 0 1)", "(1 0 1)", null, "(1 0 -1)", "(1 0 -1)"], "mean_distance_from_He_to_its_3_nearest_Ta_Å": [1.913, 1.917, 1.923, 1.94, 1.958]}, "barrier_eV": [0.086, 0.091, 0.096, 0.093, 0.098]}, "uniaxial_stress_along_[1 0 0]_unless_another_is_named": {"strain_%": [-1.0, 0.0, 1.0], "stress_GPa": [-1.66, 0.0, 1.61], "volume_change_per_unit_strain": 0.26, "lowest_form": {"direction": ["[1 0 0]", null, "[0 0 1]"], "mean_distance_from_He_to_its_4_nearest_Ta_Å": [1.995, 1.997, 2.0]}, "saddle": {"direction": ["[0 1 0]", null, "[1 0 0]"], "mean_distance_from_He_to_its_3_nearest_Ta_Å": [1.916, 1.923, 1.923]}, "barrier_eV": [0.103, 0.096, 0.107]}}, "run_times": ["PBEsol relaxation and search for lower states of the perfect supercell, in the DFT code, 2 runs (128 atoms): 106 to 123 s each on 32 vCPUs (AMD EPYC).", "PBEsol relaxation and search for lower states, in the DFT code, 2 runs (129 atoms): 453 to 3,425 s each on 32 vCPUs (AMD EPYC, Intel Xeon).", "PBEsol relaxations and searches for lower states under strain of the perfect supercell, in the DFT code, 7 runs (128 atoms): 295 to 2,877 s each on 32 vCPUs (AMD EPYC, Intel Xeon).", "PBEsol relaxations and searches for lower states under strain, in the DFT code, 3 runs (129 atoms): 1,109 to 4,262 s each on 32 vCPUs (AMD EPYC).", "PBEsol relaxations and searches for lower states under strain, in the DFT code, in which at least one calculation stopped for want of memory (129 atoms): 992 s on 32 vCPUs (Intel Xeon).", "PBEsol saddle search, in the DFT code (129 atoms): 1,282 s on 32 vCPUs (AMD EPYC).", "PBEsol saddle search and search for lower states, in the DFT code (129 atoms): 1,622 s on 32 vCPUs (Intel Xeon).", "PBEsol saddle searches and searches for lower states under strain, in the DFT code, 3 runs (129 atoms): 1,792 to 3,055 s each on 32 vCPUs (AMD EPYC).", "PBEsol saddle searches and searches for lower states under strain, in the DFT code, in which at least one calculation stopped for want of memory, 2 runs (129 atoms): 2,214 to 3,045 s each on 32 vCPUs (AMD EPYC).", "r²SCAN relaxation and search for lower states of the perfect supercell, in the DFT code (128 atoms): 153 s on 32 vCPUs (AMD EPYC).", "r²SCAN relaxation and search for lower states, in the DFT code (129 atoms): 1,576 s on 32 vCPUs (Intel Xeon).", "r²SCAN saddle search and search for lower states, in the DFT code, in which at least one calculation stopped for want of memory (129 atoms): 585 s on 32 vCPUs (AMD EPYC).", "r²SCAN saddle search and search for lower states, in the DFT code (129 atoms): 1,824 s on 32 vCPUs (AMD EPYC).", "RPBE relaxation and search for lower states of the perfect supercell, in the DFT code (128 atoms): 99 s on 32 vCPUs (AMD EPYC).", "RPBE relaxation and search for lower states, in the DFT code (129 atoms): 1,236 s on 32 vCPUs (Intel Xeon).", "RPBE saddle search and search for lower states, in the DFT code (129 atoms): 1,397 s on 32 vCPUs (Intel Xeon).", "PBEsol relaxation and search for lower states, in the DFT code, in which at least one calculation stopped for want of memory (129 atoms): 930 s on 32 vCPUs (Intel Xeon).", "PBEsol saddle search and search for lower states, in the DFT code, in which at least one calculation stopped for want of memory, 2 runs (129 atoms): 501 to 1,040 s each on 32 vCPUs (AMD EPYC, Intel Xeon)."]}